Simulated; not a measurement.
{"formula": "SrZr4(PO4)6", "space_group": "R-3", "property": "Seebeck coefficient against doping and temperature", "of": {"carriers": "holes"}, "method": {"name": "Boltzmann equation at a constant relaxation time, on HSE06's bands with spin–orbit coupling, as our own script fitted them to its levels and r²SCAN's", "program": "The DFT code and BoltzTraP2 26.3.1", "known_error": "In our only tests with gaps over 1 eV in r²SCAN, on three oxides and TiCoSb, whose gaps reach 2.2 eV, it fell short of all 14 measured coefficients, typically by a third."}, "notes": ["BoltzTraP2 interpolated the bands from 18 k-points that symmetry leaves distinct, and misses further points near the edges by about 5 meV.", "Each mass is that of one parabolic band with as many holes and the same conductivity or Seebeck coefficient.", "The values without an axis are for grains of all orientations side by side.", "While one sign of carrier conducts, the coefficient depends on how the relaxation time changes with energy, and not on its length. The second set of values has scattering in proportion to the density of states, which in doped crystals missed measurements by more, nearly always falling short, and sometimes had the wrong sign.", "Doping only moves the Fermi level in the static crystal's bands, which is crude at 10²¹ per cm³. Phonon drag and polarons are left out, and whether the crystal can be so doped or so heated isn't calculated.", "The remaining notes are on the crystal's structure and ground state.", "The gap in r²SCAN is typically 20 to 30% too narrow, by our tests."], "caution": "Some of these results are doubtful; see the notes after them.", "structure": {"cell": {"a": 8.738, "c": 23.458}, "sites": [["Sr", "3a", 0, 0, 0], ["Zr", "6c", 0, 0, 0.1496], ["Zr", "6c", 0, 0, 0.3559], ["P", "18f", 0.0083, 0.2907, 0.7476], ["O", "18f", 0.0025, 0.1822, 0.0881], ["O", "18f", 0.0035, 0.8086, 0.1972], ["O", "18f", 0.0568, 0.2201, 0.4029], ["O", "18f", 0.0652, 0.2187, 0.6975]], "relaxed_in": "r²SCAN", "starting_structure": "a calculated one from the Materials Project"}, "values": {"net_doping_per_cm3": [1e+18, 1e+19, 1e+20, 1e+21], "seebeck_coefficient_microvolt_per_K": {"300 K": [773, 575, 376, 176], "600 K": [815, 617, 418, 218], "900 K": [847, 648, 450, 251]}, "seebeck_coefficient_with_scattering_by_density_of_states_microvolt_per_K": {"300 K": [766, 568, 370, 175], "600 K": [825, 627, 429, 231], "900 K": [862, 664, 466, 268]}, "seebeck_coefficient_by_axis_microvolt_per_K": {"a": {"300 K": [771, 572, 374, 175], "600 K": [822, 623, 425, 226], "900 K": [856, 658, 459, 261]}, "c": {"300 K": [777, 578, 380, 177], "600 K": [806, 607, 409, 206], "900 K": [833, 635, 436, 236]}}, "conductivity_over_relaxation_time_1e18_per_ohm_m_s": {"300 K": [0.0014, 0.014, 0.14, 1.2], "600 K": [0.00081, 0.0081, 0.08, 0.74], "900 K": [0.0006, 0.006, 0.06, 0.56]}, "conductivity_over_relaxation_time_by_axis_1e18_per_ohm_m_s": {"a": {"300 K": [0.0012, 0.012, 0.12, 1.0], "600 K": [0.00071, 0.0071, 0.07, 0.65], "900 K": [0.00055, 0.0055, 0.054, 0.52]}, "c": {"300 K": [0.0018, 0.018, 0.17, 1.6], "600 K": [0.001, 0.01, 0.1, 0.92], "900 K": [0.00071, 0.0071, 0.071, 0.66]}}, "fermi_level_below_the_valence_band_top_eV": {"300 K": [-0.2, -0.14, -0.08, -0.01], "600 K": [-0.43, -0.31, -0.19, -0.06], "900 K": [-0.67, -0.49, -0.31, -0.13]}, "conductivity_mass_in_electron_masses": {"300 K": [21, 21, 21, 23], "600 K": [35, 35, 35, 38], "900 K": [47, 47, 47, 50]}, "seebeck_mass_in_electron_masses": {"300 K": [8.7, 8.7, 8.6, 7.7], "600 K": [6.0, 6.0, 6.0, 5.6], "900 K": [5.1, 5.1, 5.1, 4.9]}, "highest_power_factor_over_relaxation_time_1e10_W_per_m_K2_s": {"300 K": 3.8, "600 K": 3.5, "900 K": 3.6}, "doping_at_that_power_factor_per_cm3": {"300 K": 8e+20, "600 K": 1e+21, "900 K": 1e+21}, "seebeck_coefficient_at_that_power_factor_microvolt_per_K": {"300 K": 199, "600 K": 218, "900 K": 251}, "gap_of_these_bands_eV": 6.41}, "ground_state": {"method": "r²SCAN", "program": "dft", "energy_above_hull_meV_per_atom": 0, "magnetic_order": "none"}, "notes_on_the_results": {"notes": ["The holes are so heavy that they may hop rather than move in bands, which the calculation assumes.", "The bands are r²SCAN's, corrected by a fit to HSE06's own levels at 20 k-points. Near the edges the fit misses a point that is left out of it by about 2 meV, on average.", "The bands have a gap of 6.41 eV, against a gap of 5.22 eV in r²SCAN with spin–orbit coupling.", "Within 0.3 eV of their top, the valence bands have maxima at the zone-boundary point k = (0, 0.5, 1) (3 valleys), at Γ (one valley, 0.03 eV lower), at Γ (one valley, 0.07 eV lower), at a point near k = (0.72, −0.45, 0.42) (2 valleys, 0.10 eV lower) and further off at other points. Here k is in the reciprocal axes of the conventional cell. Valleys with a barrier of under 15 meV between them count as one.", "The highest power factor is sought among the dopings of 10¹⁷ to 10²¹ per cm³ that give the coefficient the carriers' own sign, and leave the Fermi level within 0.5 eV of the gap. At 600 and 900 K it is still rising at one of those limits."]}, "run_times": {"this_property": ["r²SCAN+SOC single point with band energies, 4 runs (35 atoms, 25 k-points): from 18 s (bands at 4 k-points) to 52 s (bands at 36 k-points) on 16 vCPUs (AMD EPYC), summing to 2.1 min.", "Gaussian-process model of a hybrid's correction to the bands, 3 runs: 1 s each on 4 vCPUs (AMD EPYC), summing to 3 s.", "HSE06+SOC single point with band energies, 2 runs (35 atoms, 2×2×2 k-mesh, bands at 8 k-points, light settings): 3.0 min each on 32 vCPUs (AMD EPYC).", "BoltzTraP2, band interpolation and Boltzmann transport (35 atoms, 30 bands, 18 irreducible k-points): 5 s on 4 vCPUs (AMD EPYC).", "BoltzTraP2, band interpolation and search for valleys (35 atoms, 30 bands, 18 irreducible k-points): 2 s on 4 vCPUs (AMD EPYC).", "Together these used 3.7 vCPU-hours."]}}